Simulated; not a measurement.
{"formula": "Sr2U(SeH)Se4", "space_group": "Cmc2_1", "property": "electric field gradients and quadrupole couplings", "method": {"name": "r²SCAN+rVV10", "program": "dft", "known_error": "In our tests on 74 crystals, none a known magnet or with a U, 83 quadrupole couplings lay typically 10% from the measured ones, but small ones can be far off, and in four salts with nearly degenerate d orbitals Fe's Mössbauer splittings were mostly 1.6 to 3 times too large."}, "notes": ["The gradients are for atoms at rest. Vzz is the tensor's principal value of largest size. A coupling is the size of eQVzz/h, for the isotope's tabulated quadrupole moment Q (Stone, IAEA, INDC(NDS)-0833, 2021). A site's number counts its element's sites in the structure's order.", "Spin–orbit coupling is left out, which can move the gradients at and beside U. In our tests it moved some heavy elements' by next to nothing, and Bi's in Bi₂Se₃ by over half.", "The gradients are those of the magnetic state, whose order, uneven filling of the orbitals or slight distortion can give a site a gradient or an asymmetry that the structure's symmetry forbids. Where it makes a site's atoms differ, the largest is given. An NQR line leaves out the hyperfine field of that order, which would split it.", "Our tests had no ²H.", "The remaining notes are on the crystal's structure and ground state.", "A partly filled 5f shell has several states in r²SCAN, and a calculation can end in one that is up to 0.1 eV per atom above the lowest, with another gap and another ranking of the magnetic orders.", "The ground state's moments on uranium are the spins alone, without the orbital moments that spin–orbit coupling brings. The real moments on uranium, and their order, may be quite different, or they may vanish.", "r²SCAN puts the filled 5f levels of uranium too high and the empty ones too low, so the real gap may be much wider than r²SCAN's.", "With spin–orbit coupling a gap in r²SCAN+rVV10 is usually too narrow, so it needn't be nearer the real one than the gap without.", "r²SCAN+rVV10 can choose the wrong magnetic order, or give one to a crystal that really has none."], "caution": "Some of these results are doubtful; see the notes after them.", "values": {"sites": {"Sr1": {"Vzz_1e21_V_per_m2": 3.55, "asymmetry": 0.6, "isotope": "87Sr", "quadrupole_coupling_size_MHz": 26.2, "highest_NQR_line_MHz": 4.23}, "Sr2": {"Vzz_1e21_V_per_m2": 3.31, "asymmetry": 0.07, "isotope": "87Sr", "quadrupole_coupling_size_MHz": 24.4, "highest_NQR_line_MHz": 4.06}, "U": {"Vzz_1e21_V_per_m2": null}, "H": {"Vzz_1e21_V_per_m2": 1.59, "asymmetry": 0.04, "Vzz_axis": "towards a neighbouring Se", "isotope": "2H", "quadrupole_coupling_size_MHz": 0.11, "highest_NQR_line_MHz": 0.083}, "Se1": {"Vzz_1e21_V_per_m2": 4.89, "asymmetry": 0.89}, "Se2": {"Vzz_1e21_V_per_m2": -5.66, "asymmetry": 0.46}, "Se3": {"Vzz_1e21_V_per_m2": -4.63, "asymmetry": 0.1}, "Se4": {"Vzz_1e21_V_per_m2": -2.13, "asymmetry": 0.65}, "Se5": {"Vzz_1e21_V_per_m2": 34.1, "asymmetry": 0.03}}}, "structure": {"cell": {"a": 4.248, "b": 17.726, "c": 12.424}, "sites": [["Sr", "4a", 0, 0.1089, 0], ["Sr", "4a", 0, 0.1247, 0.3635], ["U", "4a", 0, 0.1973, 0.6687], ["H", "4a", 0, 0.4737, 0.2941], ["Se", "4a", 0, 0.0536, 0.637], ["Se", "4a", 0, 0.2899, 0.0202], ["Se", "4a", 0, 0.3059, 0.3172], ["Se", "4a", 0, 0.353, 0.6779], ["Se", "4a", 0, 0.4982, 0.9061]], "relaxed_in": "r²SCAN+rVV10", "starting_structure": "a calculated one from the Alexandria database"}, "ground_state": {"method": "r²SCAN+rVV10", "program": "dft", "energy_above_hull_meV_per_atom": 42, "magnetic_order": "antiferromagnetic"}, "notes_on_the_results": {"notes": ["In 10²¹ V/m², Vzz comes out as +25.0 (asymmetry 0.82) at U. That isn't given as a value, since the f shell may be partly filled, and this calculation can't be relied on for which of its orbitals are filled.", "Among the atoms of H, Vzz lies along 2 different directions.", "Where the asymmetry is near 1, Vzz's sign and axis say little.", "The remaining notes are on the crystal's structure and ground state.", "The ground state's band edges weren't searched for again with spin–orbit coupling, so its gap with that may be too wide."]}, "run_times": {"this_property": ["r²SCAN+rVV10 single point with electric field gradients (36 atoms, 72 k-points, spin-polarised): 11 min on 16 vCPUs (Intel Xeon)."]}}